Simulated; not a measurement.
{"formula": "Li2Te", "space_group": "Fm-3m", "property": "relaxed structure and ground state", "method": {"name": "r²SCAN+D4", "program": "dft", "in_general": "The crystal is relaxed with density functional theory in a plane-wave PAW code, using r²SCAN+D4, with spin. That is r²SCAN, a meta-GGA functional, with the D4 correction for dispersion forces. DFT starts from a learned potential's guess (PET-MAD or PET-OMat) where that lies near the starting structure, and from the starting structure too where the guess goes far. A few collinear magnetic orders are tried wherever a moment survives, and the relaxation keeps the starting symmetry unless such an order lowers it. All this is at 0 K, for perfectly ordered crystals, without zero-point energy, spin–orbit coupling or a Hubbard U. D4 adds an attraction between pairs of atoms, whose strength goes by their elements, their numbers of neighbours and their estimated charges, and a term for triples. For many elements the pairs' strength can change abruptly with the number of neighbours, which put steps of up to 40 meV per atom in the energies of their measured crystals as we scaled the cells. Such steps turned up with Be, Na, Mg, K, Ca, Cr, Mn, Fe, Co, Ni, Rb, Sr, Tc, Ru, Pd, In, Sn, Cs, Ba, Eu, Re, Os, Tl and Pb, though seldom with some of them. Smaller ones, of up to about 7 meV per atom, also turned up with some of the other elements, most often Mo and W.", "caveats": ["Spin–orbit coupling, which is left out, may narrow this gap. In our tests on 257 tellurides, pooled over methods from PBE and r²SCAN to hybrids and G₀W₀, it took 0.2 eV off the gap in the median, and up to 0.6."]}, "structure": {"cell": {"a": 6.487}, "sites": [["Li", "8c", 0.25, 0.25, 0.25], ["Te", "4a", 0, 0, 0]], "relaxed_in": "r²SCAN+D4", "starting_structure": "a measured one from the Crystallography Open Database", "before_relaxation": {"space_group": "Fm-3m", "cell": {"a": 6.504}, "sites": [["Li", "8c", 0.25, 0.25, 0.25], ["Te", "4a", 0, 0, 0]]}}, "values": {"volume_Å3_per_atom": 22.74, "density_g_per_cm3": 3.44, "formation_energy_eV_per_atom": -1.189, "band_gap_eV": 2.93, "least_direct_gap_eV": 3.88, "magnetic_order": "none"}, "measured": ["Measured at an unlisted temperature: a = 6.504 Å (Zintl et al., Zeitschrift für Elektrochemie und angewandte physikalische Chemie 40, 588, 1934; COD 1010875). Cells that old were often given in kX units, and so may be 0.2% too short. The relaxed volume is 0.8% smaller."], "notes_on_the_results": {"notes": ["Relaxed Li₂Te: space group Fm-3m, 3 atoms in the primitive cell, 22.74 Å³ per atom, 3.44 g/cm³", "Neighbours: Li has 4 Te at 2.81 Å [LiTe₄ tetrahedron]. Te has 8 Li at 2.81 Å [TeLi₈ cube]. The shortest Li–Li distance is 3.24 Å.", "Formation energy: −1.189 eV per atom, from bcc Li (space group Im-3m) and trigonal Te (space group P3_121).", "Magnetism: no moments survive from a start with parallel spins.", "Band gap (r²SCAN+D4): 2.93 eV, indirect, from Γ to X. The least direct gap is 3.88 eV, at Γ. Spin–orbit coupling, which is left out, may narrow this gap. In our tests on 257 tellurides, pooled over methods from PBE and r²SCAN to hybrids and G₀W₀, it took 0.2 eV off the gap in the median, and up to 0.6."]}, "run_times": {"this_calculation": ["r²SCAN+D4 single point, 2 runs (3 atoms): 5 s (5×5×5 k-mesh, spin-polarised) and 5 s (8×8×8 k-mesh) on 4 vCPUs.", "r²SCAN+D4 relaxation (3 atoms, 5×5×5 k-mesh, 4 steps): 5 s on 4 vCPUs (Intel Xeon).", "r²SCAN+D4 single point with band energies, 3 runs (3 atoms, 5×5×5 k-mesh): from 4 s (bands at 47 k-points) to 4 s (bands at 6 k-points) on 4 vCPUs (AMD EPYC), summing to 12 s.", "Together these used 1.8 vCPU-minutes."]}}